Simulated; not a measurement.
{"formula": "ErSi2", "space_group": "P6/mmm", "property": "an error bar on a formation energy", "method": {"name": "BEEF-vdW's ensemble, starting from the crystal as relaxed in r²SCAN", "program": "VASP 6.6.1", "settings": {"compare": "elements"}, "run_in": "BEEF-vdW", "as_run": ["Energies in BEEF-vdW, by VASP. Each spread is one standard deviation over its ensemble of functionals, with the structures and densities held.", "The crystal was relaxed again in BEEF-vdW, and its volume grew by 0.2%."], "by_quantity": ["formation energy: BEEF-vdW, with its ensemble's spread"], "in_general": "The crystal, its elements and competing phases are relaxed in BEEF-vdW, which has an ensemble of variants (Wellendorff et al., 2012). All variants are GGAs with the same dispersion, so their spread misses shared errors. Of our 124 nonmagnetic compounds, 65% had a measured enthalpy within one spread. BEEF-vdW's formation enthalpies averaged 0.18 eV per atom too shallow for insulators, 0.12 for carbides, nitrides and borides, and about right for intermetallics. VASP gives the energies, their parts, forces and stresses, and ASE makes the ensemble's members from the parts. Our own scripts step the structures to their minima, take differences between phases, and work out the members' spread and shares.", "caveats": ["The real crystal lacks some of its Si. This is the ideal structure, with none missing.", "Our PAW files hold the 4f electrons of Er in the core, as those of a trivalent ion, so its 4f moments and levels are left out unless a method treats that shell by name."]}, "notes": ["Energies in BEEF-vdW, by VASP. Each spread is one standard deviation over its ensemble of functionals, with the structures and densities held.", "It wasn't set against any competing phase."], "values": {"formation_energy_in_BEEF-vdW_in_eV_per_atom": -0.453, "spread_of_the_formation_energy_over_BEEF-vdW's_ensemble_in_eV_per_atom": 0.178}, "structure": {"cell": {"a": 4.053, "c": 3.898}, "sites": [["Er", "1a", 0, 0, 0], ["Si", "2d", "1/3", "2/3", 0.5]], "relaxed_in": "r²SCAN", "starting_structure": "a calculated one from the Materials Project"}, "notes_on_the_results": {"notes": ["The crystal was relaxed again in BEEF-vdW, and its volume grew by 0.2%.", "Formation energy: −0.453 eV per atom, with a spread of 0.178, from hcp Er (space group P6_3/mmc) and Si (space group Fd-3m)."], "on_the_method": {"uncertainty_of_the_calculation": {"formation energy": "0.18 eV per atom"}}}, "run_times": {"this_calculation": ["VASP, BEEF-vdW single point (3 atoms, 5×5×5 k-mesh, light settings): 8 s on 16 vCPUs (AMD EPYC).", "The learned potential PET-OMat, finite-difference Hessian to precondition DFT's relaxation, 2 runs (3 atoms): 10 to 11 s each on 4 vCPUs.", "VASP, BEEF-vdW relaxation, 2 runs (3 atoms, 3 steps): 37 s (8×8×8 k-mesh) and 65 s (2,366 k-points) on 16 vCPUs (AMD EPYC).", "VASP, BEEF-vdW single point with its error ensemble, 3 runs: from 25 s (2 atoms, 8×8×8 k-mesh) to 47 s (3 atoms, 2,366 k-points) on 16 vCPUs, summing to 1.8 min.", "Together these used 59 vCPU-minutes."]}}